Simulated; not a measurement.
{"formula": "BeSe", "space_group": "P6_3mc", "property": "Seebeck coefficient against doping and temperature", "of": {"carriers": "electrons"}, "method": {"name": "Boltzmann equation at a constant relaxation time, on HSE06's bands with spin–orbit coupling, as our own script fitted them to its levels and r²SCAN's", "program": "The DFT code and BoltzTraP2 26.3.1", "known_error": "In our only tests with gaps over 1 eV in r²SCAN, on three oxides and TiCoSb, whose gaps reach 2.2 eV, it fell short of all 14 measured coefficients, typically by a third."}, "notes": ["BoltzTraP2 interpolated the bands from 360 k-points that symmetry leaves distinct, and misses further points near the edges by about 1 meV.", "Each mass is that of one parabolic band with as many electrons and the same conductivity or Seebeck coefficient.", "The values without an axis are for grains of all orientations side by side.", "While one sign of carrier conducts, the coefficient depends on how the relaxation time changes with energy, and not on its length. The second set of values has scattering in proportion to the density of states, which in doped crystals missed measurements by more, nearly always falling short, and sometimes had the wrong sign.", "Doping only moves the Fermi level in the static crystal's bands, which is crude at 10²¹ per cm³. Phonon drag and polarons are left out, and whether the crystal can be so doped or so heated isn't calculated.", "The remaining notes are on the crystal's structure and ground state.", "The gap in r²SCAN is typically 20 to 30% too narrow, by our tests."], "caution": "Some of these results are doubtful; see the notes after them.", "values": {"net_doping_per_cm3": [1e+18, 1e+19, 1e+20, 1e+21], "seebeck_coefficient_microvolt_per_K": {"300 K": [-537, -349, -202, -82], "600 K": [-696, -498, -308, -141], "900 K": [-759, -561, -365, -181]}, "seebeck_coefficient_with_scattering_by_density_of_states_microvolt_per_K": {"300 K": [-392, -202, -66, -44], "600 K": [-547, -352, -178, -89], "900 K": [-646, -449, -262, -127]}, "seebeck_coefficient_by_axis_microvolt_per_K": {"a": {"300 K": [-545, -357, -212, -94], "600 K": [-712, -515, -324, -154], "900 K": [-775, -577, -380, -193]}, "c": {"300 K": [-528, -339, -190, -61], "600 K": [-668, -471, -281, -113], "900 K": [-728, -530, -334, -153]}}, "conductivity_over_relaxation_time_1e18_per_ohm_m_s": {"300 K": [0.072, 0.71, 7.0, 66], "600 K": [0.068, 0.68, 6.7, 64], "900 K": [0.065, 0.65, 6.4, 62]}, "conductivity_over_relaxation_time_by_axis_1e18_per_ohm_m_s": {"a": {"300 K": [0.06, 0.6, 6.0, 65], "600 K": [0.063, 0.63, 6.3, 66], "900 K": [0.065, 0.65, 6.5, 66]}, "c": {"300 K": [0.096, 0.95, 9.1, 69], "600 K": [0.078, 0.78, 7.5, 61], "900 K": [0.065, 0.65, 6.3, 54]}}, "fermi_level_above_the_conduction_band_bottom_eV": {"300 K": [-0.07, -0.01, 0.06, 0.19], "600 K": [-0.24, -0.12, 0.01, 0.17], "900 K": [-0.44, -0.26, -0.07, 0.14]}, "conductivity_mass_in_electron_masses": {"300 K": [0.39, 0.39, 0.4, 0.42], "600 K": [0.42, 0.42, 0.42, 0.44], "900 K": [0.44, 0.44, 0.44, 0.45]}, "seebeck_mass_in_electron_masses": {"300 K": [1.4, 1.5, 2.1, 2.9], "600 K": [2.4, 2.4, 2.5, 2.8], "900 K": [2.6, 2.6, 2.6, 2.7]}, "highest_power_factor_over_relaxation_time_1e10_W_per_m_K2_s": {"300 K": 46, "600 K": 130, "900 K": 200}, "doping_at_that_power_factor_per_cm3": {"300 K": 7e+20, "600 K": 1e+21, "900 K": 1e+21}, "seebeck_coefficient_at_that_power_factor_microvolt_per_K": {"300 K": -98, "600 K": -141, "900 K": -181}, "with_a_coefficient_of_at_least_100_microvolt_per_K": {"highest_power_factor_over_relaxation_time_1e10_W_per_m_K2_s": {"300 K": 46}, "doping_at_that_power_factor_per_cm3": {"300 K": 7e+20}, "seebeck_coefficient_at_that_power_factor_microvolt_per_K": {"300 K": -102}}, "gap_of_these_bands_eV": 3.96}, "structure": {"cell": {"a": 3.64, "c": 6.004}, "sites": [["Be", "2b", "1/3", "2/3", 0], ["Se", "2b", "1/3", "2/3", 0.3738]], "relaxed_in": "r²SCAN", "starting_structure": "a calculated one from the Alexandria database"}, "ground_state": {"method": "r²SCAN", "program": "dft", "energy_above_hull_meV_per_atom": 7, "magnetic_order": "none"}, "notes_on_the_results": {"notes": ["The bands are r²SCAN's, corrected by a fit to HSE06's own levels at 58 k-points. Near the edges the fit misses a point that is left out of it by about 1 meV, on average.", "The bands have a gap of 3.96 eV, against a gap of 3.57 eV in r²SCAN with spin–orbit coupling.", "Within 0.3 eV of their bottom, the conduction bands have minima at K (2 valleys), at a point near k = (0.5, 0, 0.38) (6 valleys, 0.07 eV higher), at M (3 valleys, 0.14 eV higher) and at L (3 valleys, in one spin–orbit branch, 0.22 eV higher). Here k is in the reciprocal axes of the conventional cell. Valleys with a barrier of under 15 meV between them count as one. Where the coupling parts the spins, a valley that is named for a point may lie beside it.", "The highest power factor is sought among the dopings of 10¹⁷ to 10²¹ per cm³ that give the coefficient the carriers' own sign, and leave the Fermi level within 0.5 eV of the gap. At 600 and 900 K it is still rising at one of those limits. At 300 K its coefficient is under 100 μV/K in size, so the carriers' own conduction of heat would leave a poor thermoelectric.", "The remaining notes are on the crystal's structure and ground state.", "The crystal lies 7 meV per atom above another structure of this formula, one from the Materials Project in space group F-43m."]}, "run_times": {"this_property": ["r²SCAN+SOC single point with band energies, 4 runs (4 atoms, 196 k-points): from 7 s (bands at 5 k-points) to 13 s (bands at 56 k-points) on 4 vCPUs (AMD EPYC), summing to 38 s.", "r²SCAN+SOC single point with band energies, 2 runs (4 atoms, 196 k-points): 11 s (bands at 147 k-points) and 12 s (bands at 158 k-points) on 16 vCPUs (AMD EPYC).", "Gaussian-process model of a hybrid's correction to the bands, 3 runs: 1 to 2 s each on 4 vCPUs (AMD EPYC), summing to 5 s.", "HSE06+SOC single point with band energies, 2 runs (4 atoms, 75 k-points, light settings): 37 s (bands at 20 k-points) and 38 s (bands at 28 k-points) on 16 vCPUs (AMD EPYC).", "BoltzTraP2, band interpolation and Boltzmann transport (4 atoms, 12 bands, 360 irreducible k-points): 11 s on 4 vCPUs (AMD EPYC).", "BoltzTraP2, band interpolation and search for valleys (4 atoms, 12 bands, 360 irreducible k-points): 7 s on 4 vCPUs (AMD EPYC).", "Together these used 30 vCPU-minutes."]}}